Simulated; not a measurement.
{"formula": "Cs2KSbCl6", "space_group": "P2_1/c", "property": "relaxed structure and formation energy", "method": {"name": "r²SCAN+rVV10", "program": "dft"}, "notes": ["A learned potential took the relaxation's first steps, and DFT finished it. No distortion of lower symmetry was looked for, except any that an order of spins or orbitals brings, so the crystal may be unstable against one.", "The values with spin–orbit coupling rest on a further run, with no atom moved. All the others leave it out.", "The hull is built from a list of measured and predicted phases of these elements, in the same method. Most of those were relaxed by a learned potential and then loosely by DFT, which in a few left the potential's cell as it was.", "A label such as Cl1 counts that element's sites, in the structure's order.", "The formation energy is relative to bcc Cs, bcc K, rhombohedral Sb and Cl₂ molecules.", "The gap of a halide in r²SCAN+rVV10 is typically 25 to 35% too narrow, by our tests.", "With spin–orbit coupling a gap in r²SCAN+rVV10 is usually too narrow, so it needn't be nearer the real one than the gap without."], "values": {"formation_energy_eV_per_atom": -1.879, "energy_above_hull_meV_per_atom": 14, "cohesive_energy_eV_per_atom": 3.19, "band_gap_eV": 3.69, "gap_is_direct": false, "least_direct_gap_eV": 3.71, "density_g_per_cm3": 3.13, "volume_Å3_per_atom": 33.88, "magnetic_order": "none", "formation_energy_with_spin_orbit_eV_per_atom": -1.875, "band_gap_with_spin_orbit_eV": 3.5, "least_direct_gap_with_spin_orbit_eV": 3.52, "dimensions_of_bonding": 3, "is_polar": false, "nearest_neighbours_Å": {"Sb–Cl": 2.65, "K–Cl": 2.99, "Cs–Cl": 3.47}, "neighbours": {"Cs": "9 Cl at 3.47 to 4.21 Å [1 more Cl at 4.45 Å]", "K": "6 Cl (2 at 2.99 and 4 at 3.00 Å) [KCl₆ octahedron]", "Sb": "6 Cl at 2.65 Å [SbCl₆ octahedron]", "Cl1": "1 Sb at 2.65 Å, 1 K at 2.99 Å and 3 Cs (1 at 3.53, 1 at 3.55 and 1 at 4.21 Å)", "Cl2": "1 Sb at 2.65 Å, 1 K at 3.00 Å and 3 Cs (1 at 3.47, 1 at 3.77 and 1 at 3.79 Å)", "Cl3": "1 Sb at 2.65 Å, 1 K at 3.00 Å and 3 Cs (1 at 3.52, 1 at 3.72 and 1 at 3.82 Å)"}, "lowest_mixture_of_other_formulas": [{"formula": "Cs3Sb2Cl9", "space_group": "P-3m1", "share_of_atoms": 0.7, "formation_energy_eV_per_atom": -1.716, "structure_is_from": "the Materials Project"}, {"formula": "KCl", "space_group": "Fm-3m", "share_of_atoms": 0.2, "formation_energy_eV_per_atom": -2.288, "structure_is_from": "the Materials Project"}, {"formula": "CsCl", "space_group": "Pm-3m", "share_of_atoms": 0.1, "formation_energy_eV_per_atom": -2.341, "structure_is_from": "the Materials Project"}], "energy_above_that_mixture_meV_per_atom": 14}, "structure": {"cell": {"a": 7.681, "b": 7.917, "c": 13.543, "beta": 124.64}, "sites": [["Cs", "4e", 0.2652, 0.0524, 0.7508], ["K", "2a", 0, 0, 0], ["Sb", "2d", 0.5, 0, 0.5], ["Cl", "4e", 0.2067, 0.005, 0.2655], ["Cl", "4e", 0.2488, 0.6875, 0.0314], ["Cl", "4e", 0.3441, 0.2205, 0.0298]], "relaxed_in": "r²SCAN+rVV10", "before_relaxation": {"source": "a calculated one from the Alexandria database", "space_group": "P2_1/c", "cell": {"a": 7.928, "b": 8.137, "c": 13.814, "beta": 124.84}, "sites": [["Cs", "4e", 0.2638, 0.0523, 0.7505], ["K", "2a", 0, 0, 0], ["Sb", "2d", 0.5, 0, 0.5], ["Cl", "4e", 0.1987, 0.0157, 0.2694], ["Cl", "4e", 0.2637, 0.6891, 0.0363], ["Cl", "4e", 0.3518, 0.2289, 0.0379]]}}, "notes_on_the_results": {"notes": ["Another structure of this formula, one from the Materials Project in space group Fm-3m, lies 12 meV per atom above the crystal.", "No moments survive from a start with parallel spins.", "The band gap is indirect, from the zone-boundary point k = (0, 0.5, 0.5) to the zone-boundary point k = (0.5, 0, −1). The least direct gap lies at the zone-boundary point k = (0.5, 0, −1). Here k is in the reciprocal axes of the conventional cell."], "on_the_method": {"known_error": "On compounds with a large volume per atom in our tests, it missed measured formation enthalpies by 0.06 eV per atom and volumes by 1.7% on average. Its competing phases and elements may have used any of our builds. Put on one zero, their energies agreed within 0.13 meV per atom in nine of ten, but about one magnetic run in fifty ended in another state."}}, "run_times": {"relaxation_and_ground_state": ["The learned potential PET-MAD, first guess at the structure, which DFT may not use (20 atoms): 16 s on 4 vCPUs (AMD EPYC).", "r²SCAN+rVV10 single point, 2 runs (20 atoms): 14 s (18 k-points, spin-polarised) and 19 s (60 k-points) on 16 vCPUs (Intel Xeon).", "r²SCAN+rVV10 single point (20 atoms, 12 k-points): 19 s on 4 vCPUs (Intel Xeon).", "r²SCAN+rVV10 relaxation (20 atoms, 18 k-points, 5 steps): 13 s on 16 vCPUs (Intel Xeon).", "r²SCAN+rVV10 single point with band energies, 2 runs (20 atoms, 18 k-points): 14 s (bands at 67 k-points) and 19 s (bands at 39 k-points) on 16 vCPUs.", "r²SCAN+rVV10+SOC single point with band energies, 2 runs (20 atoms, 12 k-points): 37 s (bands at 12 k-points) and 40 s (with a search for the band edges over many further k-points) on 16 vCPUs (Intel Xeon).", "Together these used 44 vCPU-minutes."]}}